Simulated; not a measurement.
{"formula": "Mn2Ti3Sb(PO4)6", "space_group": "R3", "property": "Bader charges", "method": {"name": "r²SCAN+U (U = 1.7 eV on Mn and 1.4 eV on Ti), with Bader's analysis of the density", "program": "our DFT code", "known_error": "In our tests on over 100 crystals, our DFT code's and VASP's mean charges of an element differed by 0.01 e in the median, and by about 0.3 e at most, in perchlorates, where our DFT code's match a calculation with all the electrons."}, "notes": ["Sites are numbered by element in the order of the structure's list, and are given only where an element's atoms differ by 0.05 e or more.", "A Bader charge is not an oxidation state: in a salt it's usually smaller, and in an alloy it also counts how the atoms share the space.", "Our own script averages the atoms' charges, and gives any maximum of the density on a bond between two like atoms of a non-metal or metalloid to those atoms.", "The values leave out spin–orbit coupling.", "The remaining notes are on the crystal's structure and ground state.", "In our tests on oxides, the gap in r²SCAN with a U missed measured ones by 0.5 eV on average, and was about as often too wide as too narrow.", "r²SCAN+U can choose the wrong magnetic order, or give one to a crystal that really has none."], "caution": "The crystal's structure or ground state is in some doubt; see the notes after the results.", "values": {"mean_charges_e": {"Mn": 1.63, "Ti": 2.39, "Sb": 2.15, "P": 3.9, "O": -1.5}, "charges_of_unlike_sites_e": {"Ti1": 2.17, "Ti2": 2.5, "Ti3": 2.49, "O1": -1.44, "O2": -1.5, "O3": -1.51, "O4": -1.45, "O5": -1.52, "O6": -1.52, "O7": -1.53, "O8": -1.51}, "mean_basin_volumes_Å3": {"Mn": 11.5, "Ti": 7.4, "Sb": 16.0, "P": 2.8, "O": 15.4}}, "structure": {"cell": {"a": 8.733, "c": 20.617}, "sites": [["Mn", "3a", 0, 0, 0.0018], ["Mn", "3a", 0, 0, 0.503], ["Ti", "3a", 0, 0, 0.1448], ["Ti", "3a", 0, 0, 0.3512], ["Ti", "3a", 0, 0, 0.6561], ["Sb", "3a", 0, 0, 0.849], ["P", "9b", -0.0055, 0.3094, 0.756], ["P", "9b", 0.0061, 0.7043, 0.2499], ["O", "9b", -0.0181, 0.1737, 0.7042], ["O", "9b", -0.0097, 0.1616, 0.4167], ["O", "9b", 0.0198, 0.8312, 0.925], ["O", "9b", 0.0123, 0.8183, 0.3076], ["O", "9b", 0.09, 0.4058, 0.4911], ["O", "9b", 0.118, 0.6543, 0.8537], ["O", "9b", 0.1679, 0.4814, 0.7424], ["O", "9b", 0.1681, 0.6768, 0.2529]], "relaxed_in": "r²SCAN+U (U = 1.7 eV on Mn and 1.4 eV on Ti)", "starting_structure": "a calculated one from the Materials Project"}, "ground_state": {"method": "r²SCAN+U", "program": "our DFT code", "energy_above_hull_meV_per_atom": 46, "magnetic_order": "ferrimagnetic", "kind_of_order_is_decided_in_this_method": false}, "notes_on_the_results": {"notes": ["The remaining notes are on the crystal's structure and ground state.", "The crystal's relaxation moved far from the starting structure.", "The magnetic order is undecided, since the lowest states are too close to rank with confidence."]}, "run_times": {"this_property": ["Our DFT code, r²SCAN+U single point with Bader charges (36 atoms, 128 k-points, spin-polarised): 1.9 min on 16 vCPUs (AMD EPYC)."]}}